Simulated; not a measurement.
{"formula": "TiTa2Mn3", "space_group": "P4/mmm", "property": "magnetic moments under pressure", "method": {"name": "r²SCAN, from cells of slightly less and more volume with the shape and atoms relaxed, at 0 K", "program": "dft", "known_error": "In our tests of r²SCAN on three strongly magnetic metals, the net moment's fall with pressure was within 12% of the measured one in two of them, but three times too small in YFe₂, and in 29 crystals whose d ln m/d ln V was 1 or more, another meta-GGA found no magnetic order in half, and typically differed by a factor of two in the rest."}, "notes": ["The values leave out spin–orbit coupling.", "The remaining notes are on the crystal's structure and ground state.", "r²SCAN can give a metal moments that are too large, or that the real one lacks, and can choose the wrong order."], "structure": {"cell": {"a": 3.025, "c": 9.049}, "sites": [["Ti", "1a", 0, 0, 0], ["Ta", "2g", 0, 0, 0.3301], ["Mn", "1d", 0.5, 0.5, 0.5], ["Mn", "2h", 0.5, 0.5, 0.1658]], "relaxed_in": "r²SCAN", "starting_structure": "a calculated one from the Alexandria database"}, "values": {"log_moment_slope_with_log_volume": 6.3, "hydrostatic_bulk_modulus_GPa": 223}, "ground_state": {"method": "r²SCAN", "program": "dft", "energy_above_hull_meV_per_atom": 12, "magnetic_order": "ferrimagnetic"}, "notes_on_the_results": {"notes": ["With 2% less and more volume (steps of 0.02 in ln V), and the shape and atoms relaxed, in the same magnetic order, the pressure changes by +4.66 and −4.25 GPa, which is a bulk modulus of 223 GPa. Each 1% of volume changes a by 0.33% and c by 0.35%.", "The integral of the spin density's size, which is 0.36 μB per atom, changes by −11.43% when squeezed and by +13.78% when stretched, so d ln m/d ln V is 6.30. The net moment changes by −0.027 and +0.033 μB per formula unit."]}, "run_times": {"this_property": ["r²SCAN relaxation in a fixed cell, 5 runs (6 atoms, 1,024 k-points, spin-polarised): from 10 s (1 step) to 19 s (3 steps) on 16 vCPUs (AMD EPYC), summing to 71 s."]}}